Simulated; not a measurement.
{"subject": "Diffusion of Ru along the Σ27 (115)[1-10] symmetric tilt boundary of Cu (fcc)", "series": ["Solutes and the host's own atoms diffusing along the Σ27 (115)[1-10] symmetric tilt boundary of Cu (fcc), in which the moving element changes", "Diffusion of Ru along grain boundaries of Cu (fcc), in which the boundary changes", "Diffusion of Ru along the Σ27 (115)[1-10] symmetric tilt boundary of metals, in which the host changes"], "method": "Plane-wave PAW r²SCAN, at a cutoff of 450 eV, with no spin–orbit coupling, zero-point energy, tunnelling or entropy. The periodic cell has 216 sites and one defect, 7.6 Å from its images. Its size is fixed, as are the atoms at its second boundary, 12.5 Å away. The perfect crystal's cell has 108 sites, and meshes that are about as dense. A learned potential proposed the defect's forms and the hops between them, some of several atoms at once, within about 4.5 Å of the boundary. An optimiser of ours then relaxed on r²SCAN's forces the forms that might be lowest, and the forms and saddles of the lowest routes, aiming at 0.03 eV/Å, on 3 k-points and with a Gaussian smearing of 0.25 eV. It passed by those of the host's hops that the potential, corrected by the case's DFT results, put about 0.3 eV or more under their route's top. For some lesser hop it found only a path that stays under the route's top, and no saddle. Hops in which atoms pass from site to site in a ring round the cell were left out. Each relaxed hop was traced from end to end, in steps that move no atom by more than about 1 Å, so a short one may have no points but its ends and its top. No frequencies were calculated. Each energy is a single point on 24 k-points, with a search for lower electronic states, extrapolated from a smearing of 0.15 eV. There the program solves a few k-points and interpolates to the rest, and the search's trials take a coarser mesh. The other methods are such single points on r²SCAN's deciding structures, on 24 k-points, scaled to their own volume of Cu: PBEsol (360 eV, lengths × 0.9964) and RPBE (360 eV, lengths × 1.0269). Lengths, charges and moments are r²SCAN's. A route is a chain of hops that carries Ru on without end, at least partly along the named direction, and its migration barrier is its highest point over that defect's lowest form. A guest and its vacancy or extra atom travel together, within about half the cell's width, so routes on which they part are left out. Each activation energy counts from the lowest state in its own cell, so where the boundary binds the mover it can have a higher one than the crystal and still carry more. An activation energy adds the cost of forming that defect from the lowest state of Ru in the same cell, with the host's atoms taken from or given to the perfect crystal.", "known_errors": "In random cases without a gap, a second search, twice as hard and on another potential, changed the easiest direction's value by 0.03 eV on average (2% of the mean value), and by over 0.1 eV in 4 of 32, and the other direction's by 0.02 eV on average (1% of the mean value), and by over 0.1 eV in 3 of 32. In tests, mostly of metals' grain boundaries, a new search in a cell of about twice the area changed the easiest direction's value by 0.15 eV on average (8% of the mean value), and by over 0.1 eV in 7 of 12, and the other direction's by 0.13 eV on average (6% of the mean value), and by over 0.1 eV in 3 of 11. One ordered boundary or interface at 0 K isn't a real one, which is more disordered and has many routes.", "lab_check": "This sort missed its lab check, of activation energies in metals. Differences between guests in one metal were off by 0.41 eV, or 148% of their measured size. Differences between metals' self-diffusion were off by 0.50 eV, or 54% of their measured size. Most guests' measurements are of the triple product, which includes segregation, and were compared with the route's top over the guest in the perfect crystal. The median of three of our higher-energy boundaries stood for a polycrystal. Each was taken in its easiest direction, though a real polycrystal needs the harder ones too.", "clean_boundary": {"method": "r²SCAN", "crystal": "fcc", "sigma": 27, "disorientation_deg": 31.59, "energy_J_m2": 0.767, "excess_volume_A": 0.1, "work_of_separation_J_m2": 3.08, "roomiest_hole_radius_A": 1.9, "roomiest_hole_radius_in_the_bulk_A": 1.79, "repeat_in_coincidence_cells": 2, "found_by": "A search of 4,129 trials on interatomic potentials, ranked by the learned PET-MAD, varied the grains' slide, the boundary's number of atoms and its repeat, at the crystal's composition. r²SCAN relaxed the lowest candidates, and this is the lowest of those that ended soundly, or the simplest that ties with it. Another form lies within 3% of its energy."}, "doubts": ["Some of these results are doubtful; see the notes after them."], "in_the_perfect_crystal": [{"defect": "Ru on a site", "searched": {"PET-MAD": {"starts": 5, "forms": 1}, "r²SCAN": {"forms": 1}}, "forms": [{"form": "A", "Ru": {"neighbours_A": {"Cu": [2.55, 2.55, 2.55, 2.55, 2.55, 2.56, 2.56, 2.56, 2.56, 2.56, 2.56, 2.56]}, "next_atom_beyond_those_A": 3.58, "Voronoi_volume_A3": 11.8, "from_the_nearest_Cu_site_A": 0.0, "Bader_charge_e": -0.25, "moment_muB": -0.0}, "over_the_lowest_form_eV": {"r²SCAN": 0.0}}], "lowest_form_over_the_lowest_state_of_Ru_here_eV": {"r²SCAN": 0.0, "PBEsol": 0.0, "RPBE": 0.0}}, {"defect": "Ru in place of Cu, with one Cu vacancy", "searched": {"PET-MAD": {"starts": 20, "forms": 6, "paths": 9}, "r²SCAN": {"forms": 6, "paths": 1}}, "forms": [{"form": "A", "Ru": {"neighbours_A": {"Cu": [2.54, 2.55, 2.55, 2.55, 2.55, 2.55, 2.56, 2.56, 2.56, 2.56, 2.56, 2.56]}, "next_atom_beyond_those_A": 3.56, "Voronoi_volume_A3": 11.8, "from_the_nearest_Cu_site_A": 0.02, "Bader_charge_e": -0.25, "moment_muB": -0.0}, "emptiest_Cu_site_before_it_was_emptied": {"neighbours_A": {"Cu": [2.53, 2.53, 2.53, 2.53, 2.53, 2.53, 2.53, 2.53, 2.53, 2.53, 2.53, 2.53]}, "next_atom_beyond_those_A": 3.58, "Voronoi_volume_A3": 11.4}, "nearest_atom_to_that_site_now_A": 2.48, "Ru_to_that_A": 4.36, "over_the_lowest_form_eV": {"r²SCAN": 0.0}}, {"form": "B", "Ru": {"neighbours_A": {"Cu": [2.55, 2.55, 2.55, 2.56, 2.56, 2.56, 2.56, 2.56, 2.56, 2.56, 2.56, 2.56]}, "next_atom_beyond_those_A": 3.57, "Voronoi_volume_A3": 11.8, "from_the_nearest_Cu_site_A": 0.01, "Bader_charge_e": -0.25, "moment_muB": 0.0}, "emptiest_Cu_site_before_it_was_emptied": {"neighbours_A": {"Cu": [2.53, 2.53, 2.53, 2.53, 2.53, 2.53, 2.53, 2.53, 2.53, 2.53, 2.53, 2.53]}, "next_atom_beyond_those_A": 3.58, "Voronoi_volume_A3": 11.4}, "nearest_atom_to_that_site_now_A": 2.49, "Ru_to_that_A": 5.65, "over_the_lowest_form_eV": {"r²SCAN": 0.05}}, {"form": "C", "Ru": {"neighbours_A": {"Cu": [2.55, 2.55, 2.55, 2.55, 2.56, 2.56, 2.56, 2.56, 2.56, 2.56, 2.56, 2.58]}, "next_atom_beyond_those_A": 3.57, "Voronoi_volume_A3": 11.8, "from_the_nearest_Cu_site_A": 0.01, "Bader_charge_e": -0.25, "moment_muB": -0.0}, "emptiest_Cu_site_before_it_was_emptied": {"neighbours_A": {"Cu": [2.53, 2.53, 2.53, 2.53, 2.53, 2.53, 2.53, 2.53, 2.53, 2.53, 2.53, 2.53]}, "next_atom_beyond_those_A": 3.58, "Voronoi_volume_A3": 11.4}, "nearest_atom_to_that_site_now_A": 2.46, "Ru_to_that_A": 5.04, "over_the_lowest_form_eV": {"r²SCAN": 0.1}}, {"form": "D", "Ru": {"neighbours_A": {"Cu": [2.52, 2.52, 2.52, 2.52, 2.55, 2.55, 2.57, 2.57, 2.58, 2.58, 2.58]}, "next_atom_beyond_those_A": 3.49, "Voronoi_volume_A3": 12.7, "from_the_nearest_Cu_site_A": 0.06, "Bader_charge_e": -0.23, "moment_muB": 0.0}, "emptiest_Cu_site_before_it_was_emptied": {"neighbours_A": {"Cu": [2.53, 2.53, 2.53, 2.53, 2.53, 2.53, 2.53, 2.53, 2.53, 2.53, 2.53, 2.53]}, "next_atom_beyond_those_A": 3.58, "Voronoi_volume_A3": 11.4}, "nearest_atom_to_that_site_now_A": 2.46, "Ru_to_that_A": 2.46, "over_the_lowest_form_eV": {"r²SCAN": 0.13}}], "lowest_form_over_the_lowest_state_of_Ru_here_eV": {"r²SCAN": 1.13, "PBEsol": 1.23, "RPBE": 0.98}, "main_hops": [{"hop": 1, "between_forms": ["D", "D"], "atoms_that_move_A": [["Ru", 2.4]], "Ru_at_the_top": {"neighbours_A": {"Cu": [2.41, 2.41, 2.41, 2.41, 2.73, 2.73, 2.73, 2.73]}, "next_atom_beyond_those_A": 3.28, "Voronoi_volume_A3": 14.8, "Bader_charge_e": -0.03, "moment_muB": 1.37}, "top_over_its_two_ends_eV": {"r²SCAN": [1.14, 1.14]}, "top_over_the_lowest_form_eV": {"r²SCAN": 1.26}}], "lowest_route_in_any_direction": {"hops_in_a_repeat": 5, "repeat_A": 2.53, "highest_hop": 1, "migration_barrier_eV": {"r²SCAN": 1.26, "PBEsol": 1.33, "RPBE": 1.22}}}, {"defect": "Ru as an interstitial, or on a site beside an interstitial Cu atom", "not_calculated": "The learned potential put this defect's forms, and any routes that it found, over 1 eV above another's."}], "at_the_boundary": [{"defect": "Ru on a site", "searched": {"PET-MAD": {"starts": 29, "forms": 13}, "r²SCAN": {"forms": 3}}, "forms": [{"form": "A", "Ru": {"height_A": 2.98, "neighbours_A": {"Cu": [2.55, 2.55, 2.61, 2.61, 2.64, 2.65, 2.66, 2.67, 2.67, 2.67, 2.68, 2.73, 2.82]}, "next_atom_beyond_those_A": 3.63, "Voronoi_volume_A3": 12.8, "from_the_nearest_Cu_site_A": 0.02, "Bader_charge_e": -0.2, "moment_muB": -0.0}, "over_the_lowest_form_eV": {"r²SCAN": 0.0}}], "lowest_form_over_the_lowest_state_of_Ru_here_eV": {"r²SCAN": 0.0, "PBEsol": 0.0, "RPBE": 0.0}}, {"defect": "Ru in place of Cu, with one Cu vacancy", "searched": {"PET-MAD": {"starts": 292, "forms": 262, "paths": 367}, "r²SCAN": {"forms": 21, "paths": 16, "further_tops_looked_at": 8}}, "forms": [{"form": "A", "Ru": {"height_A": 2.96, "neighbours_A": {"Cu": [2.55, 2.55, 2.63, 2.64, 2.64, 2.65, 2.67, 2.68, 2.68, 2.69, 2.69, 2.73, 2.79]}, "next_atom_beyond_those_A": 3.62, "Voronoi_volume_A3": 12.9, "from_the_nearest_Cu_site_A": 0.06, "Bader_charge_e": -0.2, "moment_muB": -0.0}, "emptiest_Cu_site_before_it_was_emptied": {"height_A": 0.72, "neighbours_A": {"Cu": [2.41, 2.41, 2.43, 2.43, 2.53, 2.53, 2.53, 2.53, 2.56, 2.56, 2.57, 2.86]}, "next_atom_beyond_those_A": 3.36, "Voronoi_volume_A3": 11.3}, "nearest_atom_to_that_site_now_A": 2.27, "Ru_to_that_A": 4.57, "over_the_lowest_form_eV": {"r²SCAN": 0.0}}, {"form": "B", "Ru": {"height_A": 2.96, "neighbours_A": {"Cu": [2.54, 2.55, 2.61, 2.62, 2.64, 2.65, 2.66, 2.67, 2.67, 2.68, 2.68, 2.72, 2.83]}, "next_atom_beyond_those_A": 3.63, "Voronoi_volume_A3": 12.8, "from_the_nearest_Cu_site_A": 0.04, "Bader_charge_e": -0.2, "moment_muB": 0.0}, "emptiest_Cu_site_before_it_was_emptied": {"height_A": 1.4, "neighbours_A": {"Cu": [2.47, 2.47, 2.47, 2.48, 2.48, 2.48, 2.49, 2.49, 2.51, 2.53, 2.53]}, "next_atom_beyond_those_A": 3.36, "Voronoi_volume_A3": 11.5}, "nearest_atom_to_that_site_now_A": 2.39, "Ru_to_that_A": 4.56, "over_the_lowest_form_eV": {"r²SCAN": 0.03}}, {"form": "C", "Ru": {"height_A": 3.0, "neighbours_A": {"Cu": [2.55, 2.55, 2.57, 2.61, 2.64, 2.64, 2.65, 2.66, 2.66, 2.67, 2.67, 2.74, 2.87]}, "next_atom_beyond_those_A": 3.64, "Voronoi_volume_A3": 12.7, "from_the_nearest_Cu_site_A": 0.01, "Bader_charge_e": -0.21, "moment_muB": 0.0}, "emptiest_Cu_site_before_it_was_emptied": {"height_A": 0.72, "neighbours_A": {"Cu": [2.41, 2.41, 2.43, 2.43, 2.53, 2.53, 2.53, 2.53, 2.56, 2.56, 2.57, 2.86]}, "next_atom_beyond_those_A": 3.36, "Voronoi_volume_A3": 11.3}, "nearest_atom_to_that_site_now_A": 2.29, "Ru_to_that_A": 4.85, "over_the_lowest_form_eV": {"r²SCAN": 0.04}}, {"form": "D", "Ru": {"height_A": 0.26, "neighbours_A": {"Cu": [2.48, 2.49, 2.51, 2.53, 2.54, 2.57, 2.57, 2.58, 2.62, 2.63, 2.86, 2.98]}, "next_atom_beyond_those_A": 3.51, "Voronoi_volume_A3": 12.9, "from_the_nearest_Cu_site_A": 0.17, "Bader_charge_e": -0.22, "moment_muB": -0.0}, "emptiest_Cu_site_before_it_was_emptied": {"height_A": 0.72, "neighbours_A": {"Cu": [2.41, 2.41, 2.43, 2.43, 2.53, 2.53, 2.53, 2.53, 2.56, 2.56, 2.57, 2.86]}, "next_atom_beyond_those_A": 3.36, "Voronoi_volume_A3": 11.3}, "nearest_atom_to_that_site_now_A": 2.27, "Ru_to_that_A": 2.38, "over_the_lowest_form_eV": {"r²SCAN": 0.34}}, {"form": "E", "Ru": {"height_A": 0.66, "neighbours_A": {"Cu": [2.45, 2.46, 2.47, 2.49, 2.5, 2.52, 2.57, 2.65, 2.65, 2.66, 2.71]}, "next_atom_beyond_those_A": 3.14, "Voronoi_volume_A3": 12.7, "from_the_nearest_Cu_site_A": 0.14, "Bader_charge_e": -0.23, "moment_muB": 0.0}, "emptiest_Cu_site_before_it_was_emptied": {"height_A": 0.28, "neighbours_A": {"Cu": [2.45, 2.45, 2.49, 2.49, 2.52, 2.52, 2.53, 2.53, 2.53, 2.53, 2.64, 2.86]}, "next_atom_beyond_those_A": 3.22, "Voronoi_volume_A3": 11.5}, "nearest_atom_to_that_site_now_A": 2.35, "Ru_to_that_A": 2.39, "over_the_lowest_form_eV": {"r²SCAN": 0.56}}, {"form": "F", "Ru": {"height_A": 1.35, "neighbours_A": {"Cu": [2.52, 2.54, 2.55, 2.55, 2.55, 2.55, 2.56, 2.56, 2.56, 2.57, 2.57]}, "next_atom_beyond_those_A": 3.54, "Voronoi_volume_A3": 12.4, "from_the_nearest_Cu_site_A": 0.23, "Bader_charge_e": -0.22, "moment_muB": 0.0}, "emptiest_Cu_site_before_it_was_emptied": {"height_A": 1.01, "neighbours_A": {"Cu": [2.5, 2.5, 2.51, 2.52, 2.52, 2.53, 2.53, 2.57, 2.64, 2.64, 2.7, 2.7]}, "next_atom_beyond_those_A": 3.38, "Voronoi_volume_A3": 12.0}, "nearest_atom_to_that_site_now_A": 2.3, "Ru_to_that_A": 3.5, "over_the_lowest_form_eV": {"r²SCAN": 0.59}}, {"form": "G", "Ru": {"height_A": 1.4, "neighbours_A": {"Cu": [2.47, 2.47, 2.47, 2.49, 2.52, 2.55, 2.55, 2.55, 2.55, 2.59]}, "next_atom_beyond_those_A": 3.35, "Voronoi_volume_A3": 12.9, "from_the_nearest_Cu_site_A": 0.07, "Bader_charge_e": -0.19, "moment_muB": -0.0}, "emptiest_Cu_site_before_it_was_emptied": {"height_A": 1.4, "neighbours_A": {"Cu": [2.47, 2.47, 2.47, 2.48, 2.48, 2.48, 2.49, 2.49, 2.51, 2.53, 2.53]}, "next_atom_beyond_those_A": 3.36, "Voronoi_volume_A3": 11.5}, "nearest_atom_to_that_site_now_A": 2.4, "Ru_to_that_A": 2.45, "over_the_lowest_form_eV": {"r²SCAN": 0.6}}, {"form": "H", "Ru": {"height_A": 1.24, "neighbours_A": {"Cu": [2.51, 2.51, 2.53, 2.53, 2.55, 2.55, 2.57, 2.58, 2.6, 2.61]}, "next_atom_beyond_those_A": 3.39, "Voronoi_volume_A3": 13.7, "from_the_nearest_Cu_site_A": 0.28, "Bader_charge_e": -0.16, "moment_muB": 0.45}, "emptiest_Cu_site_before_it_was_emptied": {"height_A": 1.01, "neighbours_A": {"Cu": [2.5, 2.5, 2.51, 2.52, 2.52, 2.53, 2.53, 2.57, 2.64, 2.64, 2.7, 2.7]}, "next_atom_beyond_those_A": 3.38, "Voronoi_volume_A3": 12.0}, "nearest_atom_to_that_site_now_A": 2.3, "Ru_to_that_A": 2.3, "over_the_lowest_form_eV": {"r²SCAN": 0.63}}], "main_hops": [{"hop": 1, "between_forms": ["G", "F"], "atoms_that_move_A": [["Cu", 2.22]], "Cu_at_the_top": {"height_A": 0.13, "neighbours_A": {"Cu": [2.44, 2.45, 2.47, 2.48, 2.5, 2.77, 2.81, 2.82], "Ru": [2.7]}, "next_atom_beyond_those_A": 3.24, "Voronoi_volume_A3": 15.0, "Bader_charge_e": 0.09, "moment_muB": 0.01}, "top_over_its_two_ends_eV": {"r²SCAN": [0.22, 0.23]}, "top_over_the_lowest_form_eV": {"r²SCAN": 0.83}}, {"hop": 2, "between_forms": ["G", "G"], "atoms_that_move_A": [["Ru", 2.38]], "Ru_at_the_top": {"height_A": 1.48, "neighbours_A": {"Cu": [2.39, 2.44, 2.46, 2.58, 2.61, 2.64, 2.68, 2.7, 2.77, 2.93]}, "next_atom_beyond_those_A": 3.15, "Voronoi_volume_A3": 14.3, "Bader_charge_e": -0.09, "moment_muB": 1.11}, "top_over_its_two_ends_eV": {"r²SCAN": [0.26, 0.26]}, "top_over_the_lowest_form_eV": {"r²SCAN": 0.86}}, {"hop": 3, "between_forms": ["F", "H"], "atoms_that_move_A": [["Cu", 2.45]], "Cu_at_the_top": {"height_A": 0.83, "neighbours_A": {"Cu": [2.34, 2.35, 2.47, 2.54, 2.57, 2.6, 2.62], "Ru": [2.52]}, "next_atom_beyond_those_A": 3.18, "Voronoi_volume_A3": 14.4, "Bader_charge_e": 0.06, "moment_muB": 0.0}, "top_over_its_two_ends_eV": {"r²SCAN": [0.28, 0.24]}, "top_over_the_lowest_form_eV": {"r²SCAN": 0.87}}, {"hop": 4, "between_forms": ["one that isn't listed", "one that isn't listed"], "atoms_that_move_A": [["Cu", 2.18]], "Cu_at_the_top": {"height_A": 0.01, "neighbours_A": {"Cu": [2.3, 2.3, 2.48, 2.56, 2.69, 2.77]}, "next_atom_beyond_those_A": 2.91, "Voronoi_volume_A3": 14.6, "Bader_charge_e": 0.11, "moment_muB": -0.0}, "top_over_the_lowest_form_eV": {"r²SCAN": 1.04}}, {"hop": 5, "between_forms": ["one that isn't listed", "E"], "atoms_that_move_A": [["Cu", 2.26]], "Cu_at_the_top": {"height_A": 1.2, "neighbours_A": {"Cu": [2.32, 2.32, 2.49, 2.51, 2.62, 2.66, 2.89], "Ru": [2.83]}, "next_atom_beyond_those_A": 3.1, "Voronoi_volume_A3": 14.7, "Bader_charge_e": 0.1, "moment_muB": 0.0}, "top_over_the_lowest_form_eV": {"r²SCAN": 1.05}}, {"hop": 6, "between_forms": ["E", "D"], "atoms_that_move_A": [["Ru", 2.24]], "Ru_at_the_top": {"height_A": 0.14, "neighbours_A": {"Cu": [2.41, 2.44, 2.46, 2.47, 2.49, 2.63, 2.71, 2.76, 2.78]}, "next_atom_beyond_those_A": 3.14, "Voronoi_volume_A3": 14.2, "Bader_charge_e": -0.1, "moment_muB": 1.12}, "top_over_its_two_ends_eV": {"r²SCAN": [0.53, 0.74]}, "top_over_the_lowest_form_eV": {"r²SCAN": 1.08}}, {"hop": 7, "between_forms": ["one that isn't listed", "one that isn't listed"], "atoms_that_move_A": [["Ru", 2.32]], "Ru_at_the_top": {"height_A": 0.89, "neighbours_A": {"Cu": [2.49, 2.52, 2.62, 2.62, 2.63, 2.66, 2.71, 2.72, 2.96, 3.04, 3.16, 3.17, 3.21]}, "next_atom_beyond_those_A": 3.54, "Voronoi_volume_A3": 15.1, "Bader_charge_e": -0.06, "moment_muB": 1.24}, "top_over_the_lowest_form_eV": {"r²SCAN": 1.1}}], "lowest_route_along_[1-10]": {"hops_in_a_repeat": 5, "repeat_A": {"[1-10]": 2.53, "[55-2]": 0.0}, "highest_hop": 3, "migration_barrier_eV": {"r²SCAN": 0.87, "PBEsol": 0.93, "RPBE": 0.8}}, "lowest_route_along_[55-2]": {"hops_in_a_repeat": 32, "repeat_A": {"[1-10]": 0.0, "[55-2]": 13.14}, "highest_hop": 7, "migration_barrier_eV": {"r²SCAN": 1.1, "PBEsol": 1.16, "RPBE": 1.02}}}, {"defect": "Ru as an interstitial, or on a site beside an interstitial Cu atom", "searched": {"PET-MAD": {"starts": 189, "forms": 54, "paths": 692}, "r²SCAN": {"forms": 12, "paths": 12, "further_tops_looked_at": 32}}, "forms": [{"form": "A", "Ru": {"height_A": 1.1, "neighbours_A": {"Cu": [2.55, 2.56, 2.57, 2.61, 2.61, 2.62, 2.64, 2.65, 2.66, 2.66, 2.75, 2.75, 2.87]}, "next_atom_beyond_those_A": 3.54, "Voronoi_volume_A3": 12.8, "from_the_nearest_Cu_site_A": 0.15, "Bader_charge_e": -0.19, "moment_muB": 0.0}, "Cu_atom_farthest_off_a_site": {"height_A": 0.15, "neighbours_A": {"Cu": [2.23, 2.24, 2.27, 2.33, 2.35, 2.35, 2.38, 2.6, 2.64]}, "next_atom_beyond_those_A": 3.02, "Voronoi_volume_A3": 10.5, "from_the_nearest_Cu_site_A": 1.39}, "Ru_to_that_A": 6.23, "host_atoms_well_off_their_sites": 4, "over_the_lowest_form_eV": {"r²SCAN": 0.0}}, {"form": "B", "Ru": {"height_A": 1.97, "neighbours_A": {"Cu": [2.51, 2.52, 2.55, 2.55, 2.57, 2.62, 2.63, 2.63, 2.64, 2.68, 2.68, 2.87, 2.92]}, "next_atom_beyond_those_A": 3.48, "Voronoi_volume_A3": 12.5, "from_the_nearest_Cu_site_A": 0.1, "Bader_charge_e": -0.2, "moment_muB": -0.0}, "Cu_atom_farthest_off_a_site": {"height_A": 0.16, "neighbours_A": {"Cu": [2.24, 2.24, 2.28, 2.32, 2.33, 2.37, 2.41, 2.57, 2.62]}, "next_atom_beyond_those_A": 2.95, "Voronoi_volume_A3": 10.6, "from_the_nearest_Cu_site_A": 1.41}, "Ru_to_that_A": 5.47, "host_atoms_well_off_their_sites": 4, "over_the_lowest_form_eV": {"r²SCAN": 0.05}}, {"form": "C", "Ru": {"height_A": 1.96, "neighbours_A": {"Cu": [2.54, 2.54, 2.55, 2.55, 2.56, 2.62, 2.62, 2.65, 2.66, 2.66, 2.67, 2.69, 2.86]}, "next_atom_beyond_those_A": 3.56, "Voronoi_volume_A3": 12.4, "from_the_nearest_Cu_site_A": 0.08, "Bader_charge_e": -0.21, "moment_muB": 0.0}, "Cu_atom_farthest_off_a_site": {"height_A": 0.15, "neighbours_A": {"Cu": [2.23, 2.25, 2.26, 2.33, 2.35, 2.36, 2.38, 2.55, 2.64]}, "next_atom_beyond_those_A": 3.06, "Voronoi_volume_A3": 10.5, "from_the_nearest_Cu_site_A": 1.38}, "Ru_to_that_A": 4.32, "host_atoms_well_off_their_sites": 4, "over_the_lowest_form_eV": {"r²SCAN": 0.07}}, {"form": "D", "Ru": {"height_A": 1.38, "neighbours_A": {"Cu": [2.39, 2.49, 2.5, 2.51, 2.53, 2.55, 2.56, 2.59, 2.73, 2.74, 2.75, 2.77]}, "next_atom_beyond_those_A": 3.46, "Voronoi_volume_A3": 12.4, "from_the_nearest_Cu_site_A": 0.57, "Bader_charge_e": -0.22, "moment_muB": -0.0}, "Cu_atom_farthest_off_a_site": {"height_A": 0.09, "neighbours_A": {"Cu": [2.22, 2.23, 2.28, 2.29, 2.43, 2.51, 2.64, 2.71, 2.73], "Ru": [2.39]}, "next_atom_beyond_those_A": 3.43, "Voronoi_volume_A3": 10.9, "from_the_nearest_Cu_site_A": 1.37}, "Ru_to_that_A": 2.39, "host_atoms_well_off_their_sites": 3, "over_the_lowest_form_eV": {"r²SCAN": 0.29}}, {"form": "E", "Ru": {"height_A": 2.44, "neighbours_A": {"Cu": [2.28, 2.37, 2.41, 2.5, 2.53, 2.66, 2.71, 2.74, 2.77, 2.87, 2.87]}, "next_atom_beyond_those_A": 3.04, "Voronoi_volume_A3": 12.6, "from_the_nearest_Cu_site_A": 1.15, "Bader_charge_e": -0.2, "moment_muB": -0.0}, "Cu_atom_farthest_off_a_site": {"height_A": 3.8, "neighbours_A": {"Cu": [2.19, 2.28, 2.3, 2.37, 2.4, 2.59, 2.67, 2.79], "Ru": [2.28]}, "next_atom_beyond_those_A": 2.97, "Voronoi_volume_A3": 11.0, "from_the_nearest_Cu_site_A": 1.16}, "Ru_to_that_A": 2.28, "host_atoms_well_off_their_sites": 2, "over_the_lowest_form_eV": {"r²SCAN": 1.34}}], "main_hops": [{"hop": 1, "between_forms": ["A", "A"], "atoms_that_move_A": [["Cu", 2.81], ["Cu", 2.81], ["Ru", 2.46], ["Cu", 2.16], ["Cu", 2.16], ["Cu", 1.81], ["Cu", 1.81]], "Ru_at_the_top": {"height_A": 0.09, "neighbours_A": {"Cu": [2.31, 2.35, 2.35, 2.4, 2.41, 2.47, 2.47, 2.65, 2.7, 2.93, 2.96]}, "next_atom_beyond_those_A": 3.55, "Voronoi_volume_A3": 11.6, "Bader_charge_e": -0.26, "moment_muB": 0.6}, "top_over_its_two_ends_eV": {"r²SCAN": [1.1, 1.1]}, "top_over_the_lowest_form_eV": {"r²SCAN": 1.1}}, {"hop": 2, "between_forms": ["D", "E"], "atoms_that_move_A": [["Ru", 1.71], ["Cu", 1.61], ["Cu", 1.02], ["Cu", 0.99], ["Cu", 0.95], ["Cu", 0.88], ["Cu", 0.82]], "Ru_at_the_top": {"height_A": 2.1, "neighbours_A": {"Cu": [2.29, 2.31, 2.33, 2.41, 2.55, 2.55, 2.79, 2.84, 2.85]}, "next_atom_beyond_those_A": 2.88, "Voronoi_volume_A3": 12.6, "Bader_charge_e": -0.17, "moment_muB": 0.48}, "top": "A saddle that converged only to 0.18 eV/Å.", "top_over_its_two_ends_eV": {"r²SCAN": [1.2, 0.16]}, "top_over_the_lowest_form_eV": {"r²SCAN": 1.49}}], "lowest_route_along_[1-10]": {"hops_in_a_repeat": 2, "repeat_A": {"[1-10]": 2.53, "[55-2]": 0.0}, "highest_hop": 1, "migration_barrier_eV": {"r²SCAN": 1.1, "PBEsol": 1.13, "RPBE": 0.87}}, "lowest_route_along_[55-2]": {"hops_in_a_repeat": 18, "repeat_A": {"[1-10]": 0.0, "[55-2]": 13.14}, "highest_hop": 2, "migration_barrier_eV": {"r²SCAN": 1.49, "PBEsol": 1.53, "RPBE": 1.26}}}], "result": {"in the perfect crystal": {"carried_in_r²SCAN_by": "Ru in place of Cu, with one Cu vacancy", "activation_energy_eV": {"r²SCAN": 2.39, "PBEsol": 2.56, "RPBE": 2.2}}, "along [1-10]": {"carried_in_r²SCAN_by": "Ru in place of Cu, with one Cu vacancy", "activation_energy_eV": {"r²SCAN": 1.76, "PBEsol": 1.91, "RPBE": 1.57}}, "along [55-2]": {"carried_in_r²SCAN_by": "Ru in place of Cu, with one Cu vacancy", "activation_energy_eV": {"r²SCAN": 1.98, "PBEsol": 2.14, "RPBE": 1.79}}, "segregation_energy_eV_negative_if_bound": {"r²SCAN": -0.19, "PBEsol": -0.19, "RPBE": -0.09}, "easiest_top_over_the_lowest_state_in_the_perfect_crystal_eV": {"r²SCAN": 1.57, "PBEsol": 1.72, "RPBE": 1.48}, "easiest_direction_less_the_perfect_crystal_eV": {"r²SCAN": -0.64, "PBEsol": -0.65, "RPBE": -0.63}, "agreement": "The methods agree on the sign. In r²SCAN, PBEsol and RPBE the activation energy is lower along the boundary. They span 0.02 eV, or 3% of the largest.", "with_the_segregation_energy_counted": {"about": "That difference plus the segregation energy is the change in the activation energy of the flux of Ru, while it's dilute and in equilibrium with the perfect crystal. A strongly bound one soon fills its sites, and then gains less.", "easiest_direction_less_the_perfect_crystal_eV": {"r²SCAN": -0.83, "PBEsol": -0.84, "RPBE": -0.72}, "agreement": "The methods agree on the sign. In r²SCAN, PBEsol and RPBE that flux has a lower activation energy along the boundary. They span 0.12 eV, or 14% of the largest."}, "log10_rates": {"about": "The common logarithm of (kT/h) exp(−E/kT), per second, with that activation energy as E. The prefactor is assumed, and entropies and correlation are left out, so it may be off by a few powers of ten.", "at_100_C": {"easiest direction": {"r²SCAN": -10.9, "PBEsol": -12.9, "RPBE": -8.3, "spread": 4.6}, "perfect crystal": {"r²SCAN": -19.4, "PBEsol": -21.7, "RPBE": -16.8, "spread": 4.9}}, "at_400_C": {"easiest direction": {"r²SCAN": -0.0, "PBEsol": -1.2, "RPBE": 1.4, "spread": 2.6}, "perfect crystal": {"r²SCAN": -4.7, "PBEsol": -6.0, "RPBE": -3.3, "spread": 2.7}}}}, "structures": {"of": "Ru in place of Cu, with one Cu vacancy, at the boundary, relaxed in r²SCAN", "cell_A": [[7.5851, 0.0, 0.0], [0.0, 13.1378, 0.0], [0.0, 0.0, 24.9664]], "boundary_at_z_A": 12.48, "symbols": "Cu Cu Cu Cu Cu Cu Cu Cu Cu Cu Cu Cu Cu Cu Cu Cu Cu Cu Cu Cu Cu Cu Cu Cu Cu Cu Cu Cu Cu Cu Cu Cu Cu Cu Cu Cu Cu Cu Cu Cu Cu Cu Cu Cu Cu Cu Cu Cu Cu Cu Cu Cu Cu Cu Cu Cu Cu Cu Cu Cu Cu Cu Cu Cu Cu Cu Cu Cu Cu Cu Cu Cu Cu Cu Cu Cu Cu Cu Cu Cu Cu Cu Cu Cu Cu Cu Cu Cu Cu Cu Cu Cu Cu Cu Cu Cu Cu Cu Cu Cu Cu Cu Cu Cu Cu Cu Cu Cu Cu Cu Cu Cu Cu Cu Cu Cu Cu Cu Cu Cu Cu Cu Cu Cu Cu Cu Cu Cu Cu Cu Cu Cu Cu Cu Cu Cu Cu Cu Cu Cu Cu Cu Cu Cu Cu Cu Cu Cu Cu Cu Cu Cu Cu Cu Cu Cu Cu Cu Cu Cu Cu Cu Cu Cu Cu Cu Cu Cu Cu Cu Cu Cu Cu Cu Cu Cu Cu Cu Cu Cu Cu Cu Cu Cu Cu Cu Cu Cu Cu Cu Cu Cu Cu Cu Cu Cu Cu Cu Cu Cu Cu Cu Cu Cu Cu Cu Cu Cu Cu Cu Cu Cu Cu Cu Ru", "lowest_form_A": [[0.0, 7.56, 0.28], [1.26, 2.94, 0.72], [0.0, 10.71, 0.96], [1.26, 5.5, 1.0], [1.26, 12.79, 1.4], [1.26, 6.22, 23.57], [1.26, 12.07, 23.96], [0.0, 4.14, 24.01], [1.26, 9.51, 24.25], [0.0, 0.99, 24.68], [2.53, 7.56, 0.28], [3.79, 2.94, 0.72], [2.53, 10.71, 0.96], [3.79, 5.5, 1.0], [3.79, 12.79, 1.4], [3.79, 6.22, 23.57], [3.79, 12.07, 23.96], [2.53, 4.14, 24.01], [3.79, 9.51, 24.25], [2.53, 0.99, 24.68], [5.06, 7.56, 0.28], [6.32, 2.94, 0.72], [5.06, 10.71, 0.96], [6.32, 5.5, 1.0], [6.32, 12.79, 1.4], [6.32, 6.22, 23.57], [6.32, 12.07, 23.96], [5.06, 4.14, 24.01], [6.32, 9.51, 24.25], [5.06, 0.99, 24.68], [1.26, 8.71, 2.04], [0.0, 1.58, 2.29], [-0.0, 4.08, 2.64], [-0.0, 6.67, 3.01], [1.26, 10.96, 3.09], [1.27, 0.11, 3.82], [-0.0, 9.13, 4.19], [1.26, 2.52, 4.24], [1.26, 4.96, 4.6], [-0.0, 11.6, 5.17], [1.26, 7.32, 5.25], [0.0, 0.87, 5.81], [1.26, 9.84, 6.27], [-0.01, 3.26, 6.23], [-0.01, 5.65, 6.67], [1.26, 12.33, 7.26], [-0.01, 8.06, 7.35], [1.25, 1.56, 7.88], [1.25, 4.0, 8.24], [-0.01, 10.53, 8.36], [1.25, 6.4, 8.68], [1.25, 8.68, 9.44], [0.0, 2.47, 9.84], [0.02, 4.91, 10.22], [1.25, 10.9, 10.52], [1.25, 6.85, 11.11], [1.25, 1.14, 11.5], [-0.02, 8.9, 11.58], [-0.01, 12.19, 12.2], [0.01, 5.44, 12.74], [1.25, 10.2, 13.18], [0.02, 2.6, 13.4], [1.25, 7.55, 13.52], [1.25, 0.46, 13.86], [1.25, 4.54, 14.63], [-0.02, 11.6, 14.72], [-0.01, 9.07, 15.09], [-0.01, 6.52, 15.56], [1.25, 2.23, 15.55], [1.25, 13.06, 16.26], [-0.01, 4.02, 16.72], [1.25, 10.64, 16.68], [1.26, 8.22, 17.09], [-0.01, 1.54, 17.63], [1.26, 5.84, 17.74], [-0.01, 12.27, 18.27], [1.26, 3.28, 18.76], [-0.01, 9.89, 18.71], [-0.0, 7.5, 19.15], [1.25, 0.78, 19.72], [-0.0, 5.07, 19.8], [1.26, 11.56, 20.35], [1.26, 9.13, 20.72], [-0.0, 2.57, 20.82], [1.27, 6.71, 21.14], [1.26, 4.41, 21.88], [-0.0, 0.11, 21.96], [-0.0, 10.66, 22.32], [0.0, 8.17, 22.67], [1.26, 2.15, 22.94], [3.79, 8.71, 2.04], [2.53, 1.59, 2.29], [2.53, 4.08, 2.64], [2.53, 6.67, 3.01], [3.79, 10.96, 3.09], [3.8, 0.11, 3.82], [2.53, 9.13, 4.19], [3.79, 2.52, 4.24], [3.79, 4.96, 4.61], [2.53, 11.6, 5.16], [3.79, 7.32, 5.26], [2.53, 0.87, 5.82], [3.79, 9.84, 6.28], [2.52, 3.26, 6.24], [2.52, 5.65, 6.67], [3.79, 12.32, 7.25], [2.51, 8.06, 7.35], [3.78, 1.55, 7.87], [3.77, 3.99, 8.25], [2.52, 10.53, 8.36], [3.77, 6.4, 8.68], [3.78, 8.69, 9.44], [2.55, 12.97, 9.51], [2.51, 2.44, 9.83], [2.47, 4.9, 10.22], [3.78, 10.92, 10.52], [3.76, 6.83, 11.11], [3.77, 1.09, 11.47], [2.52, 8.9, 11.58], [3.78, 3.58, 11.69], [2.51, 12.19, 12.2], [2.49, 5.44, 12.74], [3.78, 10.21, 13.17], [2.47, 2.59, 13.39], [3.78, 7.56, 13.51], [3.77, 0.45, 13.85], [3.77, 4.51, 14.59], [2.51, 11.6, 14.72], [2.52, 9.08, 15.09], [2.52, 6.52, 15.56], [3.77, 2.22, 15.56], [3.77, 13.05, 16.26], [2.52, 4.02, 16.72], [3.78, 10.64, 16.68], [3.78, 8.22, 17.09], [2.51, 1.54, 17.63], [3.79, 5.84, 17.74], [2.52, 12.27, 18.27], [3.79, 3.28, 18.76], [2.52, 9.89, 18.7], [2.53, 7.5, 19.15], [3.78, 0.78, 19.71], [2.53, 5.07, 19.8], [3.79, 11.56, 20.35], [3.79, 9.13, 20.72], [2.53, 2.57, 20.81], [3.8, 6.71, 21.15], [3.79, 4.41, 21.88], [2.52, 0.11, 21.96], [2.53, 10.66, 22.32], [2.53, 8.17, 22.67], [3.79, 2.15, 22.94], [6.32, 8.71, 2.04], [5.06, 1.59, 2.29], [5.06, 4.08, 2.64], [5.05, 6.67, 3.01], [6.32, 10.96, 3.09], [6.32, 0.11, 3.82], [5.05, 9.13, 4.19], [6.32, 2.52, 4.24], [6.31, 4.96, 4.6], [5.06, 11.6, 5.17], [6.31, 7.32, 5.26], [5.06, 0.87, 5.82], [6.31, 9.83, 6.27], [5.05, 3.26, 6.25], [5.05, 5.64, 6.68], [6.32, 12.33, 7.26], [5.05, 8.06, 7.35], [6.31, 1.55, 7.87], [6.32, 4.0, 8.24], [5.05, 10.53, 8.36], [6.32, 6.4, 8.68], [6.3, 8.68, 9.44], [5.03, 12.97, 9.5], [5.04, 2.44, 9.81], [5.04, 4.94, 10.16], [6.31, 10.91, 10.52], [6.32, 6.84, 11.11], [6.31, 1.1, 11.48], [5.04, 8.89, 11.58], [6.3, 3.59, 11.7], [5.04, 12.19, 12.2], [5.04, 5.49, 12.76], [6.31, 10.2, 13.17], [5.04, 2.54, 13.46], [6.31, 7.56, 13.52], [6.32, 0.45, 13.86], [6.31, 4.51, 14.59], [5.04, 11.6, 14.72], [5.04, 9.08, 15.08], [5.05, 6.52, 15.54], [6.32, 2.22, 15.56], [6.3, 13.05, 16.27], [5.04, 4.02, 16.7], [6.31, 10.64, 16.68], [6.31, 8.22, 17.09], [5.04, 1.54, 17.63], [6.31, 5.84, 17.74], [5.04, 12.27, 18.27], [6.31, 3.28, 18.76], [5.05, 9.89, 18.7], [5.05, 7.5, 19.15], [6.31, 0.78, 19.72], [5.06, 5.07, 19.8], [6.32, 11.56, 20.35], [6.32, 9.13, 20.72], [5.05, 2.57, 20.82], [6.32, 6.71, 21.15], [6.32, 4.41, 21.88], [5.05, 0.12, 21.96], [5.06, 10.66, 22.32], [5.06, 8.17, 22.67], [6.32, 2.15, 22.94], [0.0, 12.99, 9.52]], "top_of_the_easiest_route_A": [[0.0, 7.56, 0.28], [1.26, 2.94, 0.72], [0.0, 10.71, 0.96], [1.26, 5.5, 1.0], [1.26, 12.79, 1.4], [1.26, 6.22, 23.57], [1.26, 12.07, 23.96], [0.0, 4.14, 24.01], [1.26, 9.51, 24.25], [0.0, 0.99, 24.68], [2.53, 7.56, 0.28], [3.79, 2.94, 0.72], [2.53, 10.71, 0.96], [3.79, 5.5, 1.0], [3.79, 12.79, 1.4], [3.79, 6.22, 23.57], [3.79, 12.07, 23.96], [2.53, 4.14, 24.01], [3.79, 9.51, 24.25], [2.53, 0.99, 24.68], [5.06, 7.56, 0.28], [6.32, 2.94, 0.72], [5.06, 10.71, 0.96], [6.32, 5.5, 1.0], [6.32, 12.79, 1.4], [6.32, 6.22, 23.57], [6.32, 12.07, 23.96], [5.06, 4.14, 24.01], [6.32, 9.51, 24.25], [5.06, 0.99, 24.68], [1.26, 8.73, 2.01], [0.0, 1.6, 2.29], [-0.0, 4.11, 2.64], [-0.01, 6.69, 2.99], [1.26, 10.99, 3.09], [1.26, 0.16, 3.82], [-0.0, 9.14, 4.12], [1.26, 2.58, 4.24], [1.26, 5.01, 4.61], [-0.0, 11.67, 5.16], [1.25, 7.36, 5.22], [-0.01, 0.98, 5.79], [1.25, 9.86, 6.16], [-0.01, 3.37, 6.26], [-0.02, 5.73, 6.69], [1.25, 12.48, 7.2], [-0.02, 8.12, 7.29], [1.25, 1.73, 7.84], [1.24, 4.13, 8.3], [-0.02, 10.64, 8.16], [1.25, 6.53, 8.7], [1.24, 8.88, 9.29], [-0.02, 13.21, 9.33], [-0.03, 2.54, 9.88], [-0.04, 5.08, 10.27], [1.24, 11.26, 10.22], [1.24, 0.96, 11.43], [-0.04, 9.36, 11.36], [1.23, 3.62, 11.78], [-0.02, 11.96, 12.22], [-0.01, 5.64, 12.79], [1.23, 10.0, 13.31], [-0.03, 2.3, 13.37], [2.33, 7.79, 13.31], [1.24, 0.24, 13.84], [1.25, 4.34, 14.46], [-0.02, 11.46, 14.79], [0.03, 8.93, 15.18], [-0.0, 6.36, 15.51], [1.25, 2.1, 15.51], [1.24, 12.96, 16.28], [-0.01, 3.93, 16.61], [1.24, 10.56, 16.76], [1.26, 8.09, 17.14], [-0.02, 1.47, 17.6], [1.26, 5.73, 17.73], [-0.02, 12.2, 18.29], [1.26, 3.24, 18.7], [-0.01, 9.81, 18.74], [0.0, 7.41, 19.17], [1.25, 0.74, 19.7], [0.0, 5.01, 19.82], [1.26, 11.52, 20.36], [1.27, 9.08, 20.74], [-0.0, 2.54, 20.78], [1.27, 6.67, 21.16], [1.27, 4.38, 21.88], [-0.0, 0.1, 21.95], [0.0, 10.65, 22.33], [0.01, 8.15, 22.68], [1.26, 2.13, 22.93], [3.79, 8.74, 2.01], [2.53, 1.6, 2.29], [2.53, 4.11, 2.64], [2.52, 6.69, 2.99], [3.79, 10.99, 3.09], [3.79, 0.16, 3.82], [2.52, 9.14, 4.12], [3.79, 2.58, 4.24], [3.79, 5.01, 4.61], [2.52, 11.67, 5.16], [3.78, 7.36, 5.22], [2.52, 0.98, 5.79], [3.78, 9.86, 6.16], [2.52, 3.37, 6.26], [2.52, 5.73, 6.7], [3.78, 12.48, 7.2], [2.52, 8.12, 7.29], [3.78, 1.74, 7.84], [3.78, 4.14, 8.3], [2.52, 10.64, 8.16], [3.78, 6.54, 8.75], [3.78, 8.86, 9.34], [2.51, 13.2, 9.33], [2.51, 2.54, 9.88], [2.5, 5.09, 10.27], [3.78, 11.25, 10.23], [3.76, 7.16, 11.24], [3.77, 0.95, 11.43], [2.5, 9.38, 11.34], [3.78, 3.62, 11.78], [2.51, 11.95, 12.22], [2.52, 5.52, 12.74], [3.76, 9.94, 13.32], [2.5, 2.32, 13.37], [3.77, 0.25, 13.84], [3.78, 4.34, 14.46], [2.51, 11.46, 14.78], [2.54, 9.02, 15.3], [2.53, 6.38, 15.51], [3.77, 2.09, 15.52], [3.77, 12.95, 16.28], [2.52, 3.94, 16.61], [3.8, 10.56, 16.76], [3.81, 8.09, 17.14], [2.51, 1.48, 17.61], [3.79, 5.72, 17.73], [2.52, 12.2, 18.29], [3.78, 3.24, 18.7], [2.53, 9.81, 18.74], [2.53, 7.41, 19.17], [3.78, 0.74, 19.71], [2.53, 5.01, 19.81], [3.79, 11.52, 20.36], [3.8, 9.08, 20.74], [2.52, 2.54, 20.78], [3.8, 6.67, 21.16], [3.79, 4.38, 21.89], [2.52, 0.09, 21.95], [2.53, 10.65, 22.33], [2.54, 8.15, 22.68], [3.79, 2.13, 22.93], [6.32, 8.74, 2.01], [5.06, 1.6, 2.29], [5.05, 4.1, 2.64], [5.05, 6.69, 2.99], [6.32, 10.99, 3.09], [6.32, 0.16, 3.82], [5.05, 9.14, 4.12], [6.32, 2.58, 4.24], [6.31, 5.01, 4.61], [5.05, 11.67, 5.17], [6.31, 7.36, 5.22], [5.05, 0.99, 5.79], [6.31, 9.86, 6.16], [5.04, 3.37, 6.25], [5.04, 5.74, 6.71], [6.3, 12.48, 7.2], [5.04, 8.13, 7.3], [6.3, 1.73, 7.84], [6.29, 4.13, 8.3], [5.04, 10.63, 8.17], [6.3, 6.53, 8.73], [6.3, 8.86, 9.33], [5.04, 13.22, 9.34], [5.04, 2.57, 9.89], [5.02, 5.12, 10.3], [6.29, 11.25, 10.24], [6.25, 7.13, 11.16], [6.29, 0.96, 11.43], [5.04, 9.33, 11.37], [6.29, 3.65, 11.81], [5.02, 11.94, 12.23], [5.02, 5.67, 12.81], [6.29, 10.04, 13.3], [5.03, 2.31, 13.37], [6.37, 7.6, 13.56], [6.29, 0.24, 13.84], [6.3, 4.34, 14.45], [5.02, 11.45, 14.78], [5.04, 8.91, 15.17], [5.07, 6.36, 15.5], [6.3, 2.09, 15.51], [6.29, 12.94, 16.28], [5.05, 3.93, 16.62], [6.31, 10.53, 16.73], [6.33, 8.08, 17.11], [5.04, 1.47, 17.61], [6.32, 5.72, 17.74], [5.05, 12.2, 18.29], [6.32, 3.24, 18.7], [5.06, 9.81, 18.74], [5.07, 7.41, 19.17], [6.31, 0.74, 19.71], [5.06, 5.0, 19.82], [6.32, 11.52, 20.36], [6.32, 9.08, 20.74], [5.05, 2.54, 20.78], [6.33, 6.67, 21.16], [6.32, 4.37, 21.89], [5.05, 0.09, 21.95], [5.06, 10.65, 22.33], [5.06, 8.15, 22.68], [6.32, 2.13, 22.93], [1.2, 7.14, 11.16]]}, "notes_on_the_results": {"doubts": ["For Ru as an interstitial, or on a site beside an interstitial Cu atom, at the boundary: in this narrow cell it can travel through its periodic image, by a closed row of displaced atoms or by leaving a part of itself behind, which is no lone defect's route. Such forms, and the hops whose proposed paths do so, were set aside. ", "For Ru as an interstitial, or on a site beside an interstitial Cu atom, at the boundary: its highest hop along [1-10] moves 7 atoms at once, by 16.0 Å in all, in a cell only 7.6 Å wide, so its barrier may depend on that width.", "For Ru as an interstitial, or on a site beside an interstitial Cu atom, at the boundary: its highest hop along [55-2] moves 7 atoms at once, by 8.0 Å in all, in a cell only 7.6 Å wide, so its barrier may depend on that width."]}, "run_times": ["search for forms and paths on the learned potential PET-MAD, 31 runs (107 to 217 atoms): 1 to 5,111 s each on 8 vCPUs (AMD EPYC, AMD EPYC 9755, Intel Xeon).", "search for forms and paths on the learned potential PET-MAD, 4 runs (215 to 217 atoms): 49 to 8,690 s each on 16 vCPUs (AMD EPYC 9755, Intel Xeon 6975P-C, Intel Xeon Platinum 8259CL).", "force constants on the learned potential PET-MAD, from which DFT's optimiser starts, 56 runs (215 to 217 atoms): 67 to 211 s each on 8 vCPUs (AMD EPYC 9755).", "r²SCAN relaxations of forms, paths and saddles in the DFT code, 67 runs (215 to 217 atoms): 22 to 1,457 s each on one H100.", "r²SCAN single point, with a search for lower electronic states, in the DFT code, 29 runs (107 to 217 atoms): 31 to 77 s each on one H100.", "PBEsol stresses of the perfect crystal, for its lattice, in the DFT code (1 atoms): 4 s on 16 vCPUs (AMD EPYC).", "PBEsol single point, with a search for lower electronic states, in the DFT code, 15 runs (107 to 217 atoms): 20 to 48 s each on one H100.", "RPBE stresses of the perfect crystal, for its lattice, in the DFT code (1 atoms): 5 s on 16 vCPUs (AMD EPYC).", "RPBE single point, with a search for lower electronic states, in the DFT code, 15 runs (107 to 217 atoms): 22 to 56 s each on one H100.", "r²SCAN single point, with a search for lower electronic states, in the DFT code (216 atoms): 52 s on one H200.", "PBEsol single point, with a search for lower electronic states, in the DFT code (216 atoms): 29 s on one H200.", "RPBE single point, with a search for lower electronic states, in the DFT code (216 atoms): 28 s on one H200.", "r²SCAN relaxations of forms, paths and saddles in the DFT code, 7 runs (107 to 108 atoms): 572 to 1,474 s each on 8 vCPUs (AMD EPYC 9755).", "r²SCAN single point, with a search for lower electronic states, in the DFT code (108 atoms): 371 s on 16 vCPUs (AMD EPYC).", "PBEsol single point, with a search for lower electronic states, in the DFT code (108 atoms): 311 s on 8 vCPUs (AMD EPYC).", "RPBE single point, with a search for lower electronic states, in the DFT code (108 atoms): 339 s on 8 vCPUs (AMD EPYC)."]}